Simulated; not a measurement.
{"series": "Hf(cyclo[CCHCHCHCH])* → Hf* + cyclo[CCHCHCHCH]*, on the clean faces of conductors", "what_changes": "the face", "about": "These values are gathered from the members' own records, and the series may have further members that aren't given here. A pair of members is compared in the methods that have both. The methods disagree on it if two put it in opposite orders, each by more than any stated margin, and it's otherwise too close to tell if one is within that margin. Signs are counted likewise. A percentage is null where the mean size is within the margin. Agreement between methods doesn't show that they're right.", "quantities": [{"quantity": "the reaction's energy, in eV", "methods_and_checks": ["Plane-wave PAW DFT. rev-vdW-DF2 made the structures and vibrations, from starts that learned potentials proposed, and r²SCAN+rVV10, optB88-vdW and RPBE are single points on those structures. optB88-vdW is close kin to rev-vdW-DF2, so their agreement shows little, and RPBE has no dispersion, so it binds large fragments too weakly. A star marks what is adsorbed. Each fragment is alone in its cell on a clean face, where a film that grows is crowded and rough. Energies are electronic, with no zero-point energy unless they say so. Against 9 binding energies of H, O and small molecules on Ru, Rh and Ir, derived from measurements, the mean absolute error was 0.33 eV (29% of the mean size) in rev-vdW-DF2, 0.49 (43%) in r²SCAN+rVV10, 0.33 (29%) in optB88-vdW and 0.29 (25%) in RPBE. In rev-vdW-DF2, all of them were too strong. RPBE's error is mostly that of NH₃ and two alkanes, which it binds too weakly or not at all. In rev-vdW-DF2, 7 differences between them of over 0.2 eV (0.61 on average) were 25% off, and 100% had the right sign. So rev-vdW-DF2 missed our pass mark (0.2 eV and 25%, with differences under 50% off and 85% right in sign). Trends between faces are barely tested. No measured case had a halogen, a precursor or a large ligand, or was on Mo or a compound. In all 26 whole reactions that were checked against tabulated enthalpies (of metal halides, carbonyls and RuO₄), all four methods put the way from the gaseous precursor to the film too far uphill, by a mean 1.6 to 1.9 eV a molecule (47% to 57% of the mean size). Their spread doesn't show this error, and how it's shared among the steps is unknown."], "members": [{"member": "HfN(100)", "rev-vdW-DF2": 1.5, "r²SCAN+rVV10": 1.47, "optB88-vdW": 1.38, "RPBE": 1.81}, {"member": "HfSi(210)", "rev-vdW-DF2": 1.18, "r²SCAN+rVV10": 1.46, "optB88-vdW": 1.14, "RPBE": 1.25}], "agreement": {"margin": 0.05, "all methods but RPBE": {"on_each_member's_sign": {"agree": 2, "disagree": 0}, "on_each_pair's_order": {"agree": 0, "disagree": 0, "too_close_to_tell": 1}}, "all methods": {"on_each_member's_sign": {"agree": 2, "disagree": 0}, "on_each_pair's_order": {"agree": 0, "disagree": 0, "too_close_to_tell": 1}}, "r²SCAN+rVV10 against rev-vdW-DF2": {"on_each_member's_sign": {"agree": 2, "disagree": 0}, "on_each_pair's_order": {"agree": 0, "disagree": 0, "too_close_to_tell": 1}, "mean_difference": 0.125, "mean_absolute_difference_as_percent_of_the_mean_size": 11.6, "mean_absolute_difference_in_changes_between_members_as_percent_of_their_mean_size": 96.9}, "optB88-vdW against rev-vdW-DF2": {"on_each_member's_sign": {"agree": 2, "disagree": 0}, "on_each_pair's_order": {"agree": 1, "disagree": 0}, "mean_difference": -0.08, "mean_absolute_difference_as_percent_of_the_mean_size": 6.0, "mean_absolute_difference_in_changes_between_members_as_percent_of_their_mean_size": 25.0}, "RPBE against rev-vdW-DF2": {"on_each_member's_sign": {"agree": 2, "disagree": 0}, "on_each_pair's_order": {"agree": 1, "disagree": 0}, "mean_difference": 0.19, "mean_absolute_difference_as_percent_of_the_mean_size": 14.2, "mean_absolute_difference_in_changes_between_members_as_percent_of_their_mean_size": 75.0}}}, {"quantity": "the barrier, as the rise from the reactants to the highest of them, the top and the products, in eV", "methods_and_checks": ["Plane-wave PAW DFT. rev-vdW-DF2 made the structures and vibrations, from starts that learned potentials proposed, and r²SCAN+rVV10, optB88-vdW and RPBE are single points on those structures. optB88-vdW is close kin to rev-vdW-DF2, so their agreement shows little, and RPBE has no dispersion, so it binds large fragments too weakly. A star marks what is adsorbed. Each fragment is alone in its cell on a clean face, where a film that grows is crowded and rough. Energies are electronic, with no zero-point energy unless they say so. Against 15 barriers of small molecules on Ru, Rh, Ir and NiAl, derived from measurements (three are those of functionals that match molecular beams, one of them RPBE), the mean absolute error was 0.41 eV (46% of the mean size) in rev-vdW-DF2, 0.50 (55%) in r²SCAN+rVV10, 0.35 (39%) in optB88-vdW and 0.16 (18%) in RPBE. On average rev-vdW-DF2 put the 7 from the gas 0.56 eV (77%) too low, the 5 splittings on the surface 0.29 eV (31%) too low and the 3 recombinations 0.28 eV (22%) too high. In rev-vdW-DF2, 29 differences between them of over 0.2 eV (0.87 on average) were 58% off, and 86% had the right sign. So rev-vdW-DF2 missed our pass mark (0.2 eV and 25%, with differences under 50% off and 85% right in sign). RPBE met it. Trends between faces are barely tested. No measured case had a halogen, a precursor or a large ligand, or was on Mo or a silicide. In all 26 whole reactions that were checked against tabulated enthalpies (of metal halides, carbonyls and RuO₄), all four methods put the way from the gaseous precursor to the film too far uphill, by a mean 1.6 to 1.9 eV a molecule (47% to 57% of the mean size). Their spread doesn't show this error, and how it's shared among the steps is unknown."], "members": [{"member": "HfN(100)", "rev-vdW-DF2": 1.96, "r²SCAN+rVV10": 1.97, "optB88-vdW": 1.86, "RPBE": 2.41}, {"member": "HfSi(210)", "rev-vdW-DF2": 2.68, "r²SCAN+rVV10": 3.0, "optB88-vdW": 2.61, "RPBE": 2.56}], "agreement": {"margin": 0.05, "all methods but RPBE": {"on_each_member's_sign": {"agree": 2, "disagree": 0}, "on_each_pair's_order": {"agree": 1, "disagree": 0}}, "all methods": {"on_each_member's_sign": {"agree": 2, "disagree": 0}, "on_each_pair's_order": {"agree": 1, "disagree": 0}}, "r²SCAN+rVV10 against rev-vdW-DF2": {"on_each_member's_sign": {"agree": 2, "disagree": 0}, "on_each_pair's_order": {"agree": 1, "disagree": 0}, "mean_difference": 0.165, "mean_absolute_difference_as_percent_of_the_mean_size": 7.1, "mean_absolute_difference_in_changes_between_members_as_percent_of_their_mean_size": 43.1}, "optB88-vdW against rev-vdW-DF2": {"on_each_member's_sign": {"agree": 2, "disagree": 0}, "on_each_pair's_order": {"agree": 1, "disagree": 0}, "mean_difference": -0.085, "mean_absolute_difference_as_percent_of_the_mean_size": 3.7, "mean_absolute_difference_in_changes_between_members_as_percent_of_their_mean_size": 4.2}, "RPBE against rev-vdW-DF2": {"on_each_member's_sign": {"agree": 2, "disagree": 0}, "on_each_pair's_order": {"agree": 1, "disagree": 0}, "mean_difference": 0.165, "mean_absolute_difference_as_percent_of_the_mean_size": 12.3, "mean_absolute_difference_in_changes_between_members_as_percent_of_their_mean_size": 79.2}}}]}